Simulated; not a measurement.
{"formula": "MnFePt6", "space_group": "P4/mmm", "property": "electric field gradients and quadrupole couplings", "method": {"name": "r²SCAN", "program": "dft", "known_error": "These runs use the DFT code's usual PAW data, as the ground state did."}, "notes": ["The gradients are for atoms at rest. Vzz is the tensor's principal value of largest size. A coupling is the size of eQVzz/h, for the isotope's tabulated quadrupole moment Q (Stone, IAEA, INDC(NDS)-0833, 2021). A site's number counts its element's sites in the structure's order.", "Spin–orbit coupling is left out, which can move the gradients at and beside Pt. In our tests it moved some heavy elements' by next to nothing, and Bi's in Bi₂Se₃ by over half.", "The gradients are those of the magnetic state, whose order, uneven filling of the orbitals or slight distortion can give a site a gradient or an asymmetry that the structure's symmetry forbids. Where it makes a site's atoms differ, the largest is given. An NQR line leaves out the hyperfine field of that order, which would split it.", "The remaining notes are on the crystal's structure and ground state.", "r²SCAN can give a metal moments that are too large, or that the real one lacks, and can choose the wrong order."], "caution": "Some of these results are doubtful; see the notes after them.", "values": {"sites": {"Mn": {"Vzz_1e21_V_per_m2": 0.03}, "Fe": {"Vzz_1e21_V_per_m2": 0.98, "asymmetry": 0.0}, "Pt1": {"Vzz_1e21_V_per_m2": -4.6, "asymmetry": 0.0, "Vzz_axis": "along c"}, "Pt2": {"Vzz_1e21_V_per_m2": -5.11, "asymmetry": 0.0, "Vzz_axis": "along c"}, "Pt3": {"Vzz_1e21_V_per_m2": -4.99, "asymmetry": 0.0, "Vzz_axis": "at right angles to c"}}}, "structure": {"cell": {"a": 3.896, "c": 7.818}, "sites": [["Mn", "1a", 0, 0, 0], ["Fe", "1b", 0, 0, 0.5], ["Pt", "1c", 0.5, 0.5, 0], ["Pt", "1d", 0.5, 0.5, 0.5], ["Pt", "4i", 0, 0.5, 0.2539]], "relaxed_in": "r²SCAN", "starting_structure": "a calculated one from the Alexandria database"}, "ground_state": {"method": "r²SCAN", "program": "dft", "energy_above_hull_meV_per_atom": 0, "magnetic_order": "ferromagnetic"}, "notes_on_the_results": {"notes": ["By Löwdin's projections in the DFT code, Pt1's d orbitals hold 9.03 electrons, and dxy + dx²−y² − (dxz + dyz)/2 − dz² is +0.10, with z along the axis of Vzz; Pt2's d orbitals hold 9.00 electrons, and dxy + dx²−y² − (dxz + dyz)/2 − dz² is +0.06, with z along the axis of Vzz; Pt3's d orbitals hold 9.01 electrons, and dxy + dx²−y² − (dxz + dyz)/2 − dz² is +0.08, with z along the axis of Vzz. These counts move charge from anions to cations, so they compare only between sites with like neighbours, and to about 0.03 electron. A positive imbalance makes Vzz more positive, but uneven p orbitals, which aren't counted, often outweigh it.", "The gradient at Pt1, Pt2 and Pt3 is what is left of large parts that cancel.", "At Mn and Fe, a coarser mesh of k-points may change the gradient by up to a quarter, or by 0.04 × 10²¹ V/m² where it is small.", "We haven't compared a gradient at Pt1, Pt2 and Pt3 with measurement, so the known error doesn't cover it.", "At Mn the asymmetry comes out as 0.00, and 55Mn's coupling and highest NQR line as 0.262 and 0.079 MHz. Only Vzz is given as a value, and it shows only that the gradient is near zero, since in a metal so small a one may be mostly the k-mesh's noise."]}, "run_times": {"this_property": ["r²SCAN single point with electric field gradients (8 atoms, 3,150 k-points, spin-polarised): 53 s on 16 vCPUs (Intel Xeon).", "r²SCAN single point with electric field gradients on a coarser k-mesh as a check (8 atoms, 1,536 k-points, spin-polarised): 98 s on 4 vCPUs (Intel Xeon).", "r²SCAN single point (8 atoms, 784 k-points, spin-polarised): 88 s on 4 vCPUs (AMD EPYC).", "Together these used 27 vCPU-minutes."]}}